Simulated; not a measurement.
{"material": "amorphous SiO₂/largely crystalline HfO₂ with an oxide layer of La, at 3.6×10¹⁴ cations/cm²", "family": "thinner and thicker dipole layers between amorphous silica and largely crystalline hafnia", "design": {"dopant": "La", "codopant": null, "share": 50, "cations": 4}, "added_cations_1e14_per_cm2": {"La": 3.63}, "method": "Learned potentials made this structure. NEP89 quenched the two films, and PET-MAD relaxed them, and then, with every mass set to 25 u, melted the middle of the stack at 5000 K, held it at 3200 K for 4.5 ps, cooled it to 1400 K in 9 ps and then to 100 K, and relaxed it. r²SCAN at 500 eV (PAW, Γ point, dipole correction) then relaxed it for up to 12 steps, towards 0.12 eV/Å. Atoms tagged 0 stayed where the potentials put them, and those tagged 2 moved as one body. The undoped stacks' and crystalline oxides' values were calculated beforehand in the DFT code, with the same PAW files. A threshold shift is the vacuum step of a blank, which is the same stack with a layer of HfO₂, less this stack's. The blank's layer has as many cations as this one. What HSE06 adds to the blank is taken from a blank with eight. No cell was tested for whether bonds still join the silica to the hafnia.", "check_against_measurements": "At this dose the method failed its check. With La, Al and Y, mean shifts from the blank were 0.165 V off, where predicting no shift gives 0.166, though the three came out in the measured order. From the stack with no layer, which wasn't the check's zero, they were 0.05 V off. The measured values were interpolated or scaled from other doses, and the other elements and quantities are unchecked at this one. Measured with La alone, in other stacks: −55 mV for each 10¹⁴/cm² (Suarez-Segovia et al., IEEE Electron Device Letters), and −0.35 V from a cap of unknown dose (Sato et al., VLSI Symposium 2008).", "limits": "There is no silicon channel, gate metal or fixed charge, and the layer was put at the interface by hand. The potentials have no explicit long-range electrostatics. PET-MAD's energies favour large dipoles more than r²SCAN's do, so it probably exaggerates differences between layers. The slab's free faces can set its gap. The melt's height is fixed by an assumed volume for each oxide, which the added thickness mostly repeats.", "note": "This is one small glass. Its step scatters from glass to glass by 0.6 to 1.2 V, depending on the layer, so only the mean of many is a prediction. A state's shares are as the DFT code divides it among the atoms, and another division would give other shares.", "zero_of_the_shifts": "The blank only adds HfO₂ to HfO₂, which should shift nothing, yet its vacuum step lies 0.21 ± 0.05 V from that of the stack with no layer, for an unknown cause. So the zero of these shifts is unsure by about that much, and those from the blank were mostly more negative than the measured ones.", "threshold_shift_of_all_cells_V": {"mean": -0.358, "standard_error": 0.069, "cells": 128, "mean_from_the_stack_with_no_layer": -0.145}, "r2SCAN": {"vacuum_step_hafnia_less_silica_eV": -0.844, "slab_gap_eV": 3.743, "highest_filled_state_shares": {"O": 0.96, "Si": 0.0, "Hf": 0.03, "La": 0.01}, "lowest_empty_state_shares": {"O": 0.45, "Si": 0.01, "Hf": 0.36, "La": 0.18}, "threshold_shift_V": 0.036, "largest_force_left_eV_per_angstrom": 0.181, "dopants": {"La": {"effective_coordination_number": 4.58, "oxygen_bond_angstrom": 2.415, "share_of_its_oxygens_on_Si": 0.2, "share_of_its_oxygens_on_Hf": 0.8}}, "Si_O_Si_bridges": 45, "oxygens_on_one_Si": 6, "O_O_bonds": 0}, "HSE06_on_that_structure": {"vacuum_step_hafnia_less_silica_eV": -0.931, "slab_gap_eV": 4.812}, "structure_from_the_learned_potentials": {"cell_angstrom": [10.5, 10.5, 28.0], "elements": "O Si Si O O Si Si O O Si O O Si O O O O O Si O O O O O O O O O Si O O Si O O O Si Si O O O Si O O O Si O O Si O O Si Si Si O Si O O O O Si O O Si Si Si O Si Si O O O O Hf Hf O Hf Hf O O O Hf Hf O O O O O O O O O O Hf O O O Hf Hf Hf O O O O O O Hf O Hf O O O O O O O O O Hf Hf Hf O O O Hf O O O Hf O O Hf Hf Hf O O Hf O O Hf O O Hf O Hf La La La O O O O O La O", "tags": "1000101111101001001100001010101011101111000010000101110001101010001001101211121122121222121222211212211122211212112222212111111212112122221111221111111111", "positions_angstrom": [[10.488, 10.198, 10.376], [2.773, 7.508, 6.154], [5.548, 6.995, 6.958], [3.584, 1.217, 7.9], [2.505, 1.653, 10.286], [3.217, 6.475, 8.665], [0.028, 4.842, 10.616], [2.54, 2.982, 12.84], [4.376, 10.383, 10.091], [4.715, 9.728, 11.564], [8.418, 2.485, 9.278], [2.497, 7.604, 7.754], [0.737, 10.018, 11.862], [8.548, 8.969, 5.996], [0.393, 4.509, 6.733], [1.802, 8.743, 11.636], [6.854, 7.806, 7.47], [10.115, 5.268, 9.096], [3.865, 1.324, 9.507], [4.99, 8.114, 11.368], [9.142, 8.653, 8.567], [6.147, 5.694, 6.197], [2.276, 0.732, 5.767], [8.913, 0.657, 7.534], [0.993, 3.572, 10.786], [10.33, 0.14, 5.389], [0.164, 9.346, 13.249], [8.212, 4.478, 7.44], [9.191, 9.744, 13.923], [4.796, 1.503, 5.617], [9.155, 4.313, 11.342], [2.027, 4.667, 6.687], [2.889, 6.843, 10.198], [8.546, 10.325, 12.516], [4.854, 2.551, 9.974], [0.05, 9.358, 8.987], [5.428, 4.048, 9.686], [3.79, 10.259, 12.782], [6.064, 0.052, 12.082], [3.694, 6.241, 12.813], [6.69, 4.342, 6.898], [7.545, 0.778, 5.273], [4.416, 7.71, 6.002], [2.776, 3.269, 6.277], [7.504, 0.533, 11.539], [5.593, 3.934, 8.04], [2.401, 5.958, 5.719], [9.656, 5.201, 7.549], [9.346, 6.672, 6.938], [7.696, 2.137, 11.751], [8.824, 0.057, 6.002], [1.808, 2.369, 11.565], [1.485, 7.434, 10.723], [0.72, 7.961, 9.456], [1.202, 10.078, 6.094], [2.55, 5.073, 8.175], [4.798, 6.534, 8.319], [0.613, 6.192, 11.364], [4.68, 5.263, 10.493], [6.364, 1.635, 6.03], [6.884, 4.25, 10.32], [6.475, 1.238, 7.612], [8.082, 3.272, 10.672], [3.366, 1.736, 6.384], [7.773, 1.135, 8.596], [0.888, 9.844, 7.685], [4.845, 6.48, 11.685], [8.456, 7.984, 7.262], [6.737, 3.186, 5.785], [6.157, 5.991, 12.577], [7.526, 0.208, 9.922], [1.851, 8.677, 5.501], [4.565, 2.526, 18.814], [4.536, 2.2, 22.301], [5.88, 0.576, 15.334], [8.007, 3.259, 18.649], [0.998, 8.73, 18.494], [2.785, 1.051, 22.725], [9.726, 2.045, 18.776], [8.042, 2.03, 16.935], [2.782, 10.117, 21.198], [6.288, 10.116, 21.196], [1.079, 7.234, 16.864], [4.535, 3.452, 20.719], [3.256, 5.28, 15.27], [6.288, 8.743, 22.666], [9.786, 8.742, 22.677], [8.046, 8.704, 20.714], [0.873, 1.897, 16.75], [2.783, 6.304, 22.726], [6.337, 9.799, 19.066], [4.536, 0.728, 20.91], [9.783, 4.862, 21.202], [8.035, 5.98, 20.906], [6.286, 1.051, 22.724], [2.625, 1.932, 18.635], [7.966, 8.405, 18.652], [4.535, 7.45, 22.298], [4.602, 1.227, 14.034], [1.027, 8.704, 20.714], [8.038, 3.454, 20.717], [0.919, 9.915, 16.904], [9.821, 9.934, 18.997], [6.515, 1.938, 18.921], [1.034, 0.731, 20.909], [2.782, 4.863, 21.204], [4.534, 5.978, 20.911], [0.958, 3.039, 18.568], [8.058, 9.732, 17.148], [6.287, 3.492, 22.672], [4.652, 3.464, 17.173], [8.037, 0.731, 20.906], [4.603, 0.664, 17.839], [6.153, 7.497, 18.179], [1.034, 3.453, 20.722], [2.781, 8.743, 22.666], [6.285, 6.302, 22.725], [8.037, 2.198, 22.3], [6.285, 4.864, 21.201], [4.878, 4.996, 14.062], [4.536, 8.703, 20.714], [0.092, 5.65, 14.389], [2.657, 9.924, 19.085], [9.722, 0.653, 17.119], [9.864, 7.373, 18.731], [1.0, 4.44, 17.074], [9.891, 4.635, 19.078], [8.037, 7.45, 22.297], [0.988, 1.077, 12.212], [9.781, 3.49, 22.676], [6.569, 0.627, 17.197], [2.673, 0.519, 17.023], [1.032, 7.451, 22.299], [5.175, 3.09, 13.739], [9.782, 6.298, 22.726], [9.785, 10.112, 21.2], [9.785, 1.047, 22.727], [1.033, 5.979, 20.91], [4.37, 8.828, 18.515], [6.275, 5.616, 15.326], [3.098, 1.46, 15.296], [1.015, 5.926, 18.384], [2.785, 3.493, 22.677], [1.034, 2.197, 22.304], [8.236, 6.173, 13.991], [1.625, 3.484, 15.005], [1.653, 7.143, 14.708], [2.781, 7.355, 18.741], [3.598, 9.146, 16.716], [9.399, 0.315, 15.085], [8.54, 8.302, 14.294], [6.458, 4.612, 19.011], [4.841, 5.643, 17.452], [2.545, 4.668, 19.108]]}, "structure_after_r2SCAN": {"cell_angstrom": [10.5, 10.5, 28.0], "elements": "O Si Si O O Si Si O O Si O O Si O O O O O Si O O O O O O O O O Si O O Si O O O Si Si O O O Si O O O Si O O Si O O Si Si Si O Si O O O O Si O O Si Si Si O Si Si O O O O Hf Hf O Hf Hf O O O Hf Hf O O O O O O O O O O Hf O O O Hf Hf Hf O O O O O O Hf O Hf O O O O O O O O O Hf Hf Hf O O O Hf O O O Hf O O Hf Hf Hf O O Hf O O Hf O O Hf O Hf La La La O O O O O La O", "tags": "1000101111101001001100001010101011101111000010000101110001101010001001101211121122121222121222211212211122211212112222212111111212112122221111221111111111", "positions_angstrom": [[10.483, 10.22, 10.351], [2.773, 7.508, 6.154], [5.548, 6.995, 6.958], [3.584, 1.217, 7.9], [2.406, 1.531, 10.215], [3.217, 6.475, 8.665], [-0.04, 4.799, 10.616], [2.598, 2.851, 12.714], [4.306, 10.247, 9.919], [4.598, 9.639, 11.418], [8.414, 2.46, 9.285], [2.497, 7.604, 7.754], [0.655, 10.015, 11.864], [8.548, 8.969, 5.996], [0.393, 4.509, 6.733], [1.637, 8.668, 11.695], [6.854, 7.806, 7.47], [10.115, 5.268, 9.096], [3.805, 1.23, 9.482], [4.865, 8.019, 11.347], [9.142, 8.653, 8.567], [6.147, 5.694, 6.197], [2.276, 0.732, 5.767], [8.913, 0.657, 7.534], [0.954, 3.543, 10.767], [10.33, 0.14, 5.389], [0.005, 9.432, 13.242], [8.212, 4.478, 7.44], [8.9, 9.35, 13.635], [4.796, 1.503, 5.617], [9.09, 4.218, 11.305], [2.027, 4.667, 6.687], [2.85, 6.856, 10.19], [8.304, 9.759, 12.162], [4.761, 2.46, 9.959], [0.05, 9.358, 8.987], [5.359, 3.946, 9.686], [3.517, 10.24, 12.447], [5.897, 0.002, 11.941], [3.343, 6.136, 12.642], [6.69, 4.342, 6.898], [7.545, 0.778, 5.273], [4.416, 7.71, 6.002], [2.776, 3.269, 6.277], [7.384, 0.333, 11.439], [5.593, 3.934, 8.04], [2.401, 5.958, 5.719], [9.656, 5.201, 7.549], [9.346, 6.672, 6.938], [7.811, 1.885, 11.759], [8.824, 0.057, 6.002], [1.756, 2.302, 11.47], [1.42, 7.394, 10.729], [0.706, 7.949, 9.445], [1.202, 10.078, 6.094], [2.55, 5.073, 8.175], [4.798, 6.534, 8.319], [0.555, 6.144, 11.359], [4.552, 5.176, 10.389], [6.364, 1.635, 6.03], [6.755, 4.022, 10.47], [6.475, 1.238, 7.612], [8.036, 3.118, 10.725], [3.366, 1.736, 6.384], [7.773, 1.135, 8.596], [0.888, 9.844, 7.685], [4.583, 6.391, 11.623], [8.456, 7.984, 7.262], [6.737, 3.186, 5.785], [5.807, 5.79, 12.561], [7.429, 0.148, 9.818], [1.851, 8.677, 5.501], [3.681, 1.839, 18.432], [3.654, 1.6, 21.867], [5.096, 0.096, 15.016], [7.14, 2.704, 18.232], [0.093, 8.196, 18.062], [1.902, 0.451, 22.292], [8.877, 1.494, 18.378], [7.185, 1.493, 16.548], [1.9, 9.517, 20.764], [5.406, 9.516, 20.762], [0.187, 6.712, 16.51], [3.653, 2.852, 20.286], [2.624, 4.904, 14.982], [5.405, 8.143, 22.232], [8.904, 8.142, 22.244], [7.164, 8.104, 20.281], [0.038, 1.375, 16.333], [1.901, 5.704, 22.293], [5.497, 9.236, 18.652], [3.653, 0.128, 20.477], [8.901, 4.262, 20.768], [7.153, 5.38, 20.473], [5.404, 0.451, 22.29], [1.737, 1.31, 18.225], [7.066, 7.83, 18.22], [3.653, 6.85, 21.864], [4.012, 1.144, 13.827], [0.145, 8.104, 20.281], [7.156, 2.854, 20.284], [0.033, 9.383, 16.472], [8.94, 9.364, 18.579], [5.652, 1.364, 18.528], [0.152, 0.131, 20.475], [1.9, 4.263, 20.771], [3.652, 5.378, 20.478], [0.113, 2.477, 18.15], [7.222, 9.153, 16.71], [5.405, 2.892, 22.239], [3.772, 2.831, 16.832], [7.155, 0.131, 20.472], [3.724, -0.012, 17.426], [5.229, 6.976, 17.738], [0.152, 2.853, 20.288], [1.899, 8.143, 22.232], [5.403, 5.702, 22.291], [7.155, 1.598, 21.866], [5.403, 4.264, 20.768], [4.346, 4.675, 13.853], [3.654, 8.103, 20.281], [-0.432, 5.066, 14.067], [1.758, 9.32, 18.648], [8.874, 0.141, 16.741], [8.932, 6.799, 18.299], [0.12, 3.921, 16.676], [9.007, 4.067, 18.647], [7.155, 6.85, 21.864], [0.86, 1.107, 12.197], [8.899, 2.89, 22.242], [5.748, 0.052, 16.85], [1.802, -0.018, 16.54], [0.15, 6.851, 21.865], [5.0, 2.844, 13.674], [8.9, 5.698, 22.293], [8.903, 9.512, 20.766], [8.903, 0.447, 22.293], [0.151, 5.379, 20.477], [3.469, 8.272, 18.038], [5.602, 5.23, 15.238], [2.36, 1.063, 14.951], [0.118, 5.381, 18.0], [1.903, 2.893, 22.243], [0.152, 1.597, 21.87], [7.762, 5.731, 13.992], [0.89, 3.103, 14.67], [1.08, 6.815, 14.46], [2.004, 6.752, 18.271], [2.613, 8.537, 16.207], [8.58, -0.058, 14.732], [8.63, 7.788, 13.964], [5.626, 4.064, 18.612], [3.923, 5.057, 17.216], [1.645, 4.083, 18.685]]}, "run_times": ["melt and quench of 2 cells with the learned potential PET-MAD, 64 runs (154 atoms): 1,943 to 4,357 s each on 4 vCPUs (AMD EPYC, Intel Xeon).", "r²SCAN relaxation, 128 runs (154 atoms): 103 to 865 s each on 16 vCPUs (AMD EPYC, Intel Xeon).", "HSE06 single point, 4 runs (154 atoms): 361 to 417 s each on 16 vCPUs (AMD EPYC)."]}